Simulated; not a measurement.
{"formula": "NdGaO3", "space_group": "Pnma", "property": "sound speeds, the Debye temperature, and rough estimates of the thermal conductivity", "method": {"name": "Christoffel's equation for sound, starting from the crystal as relaxed in SCAN", "program": "VASP 6.6.1", "run_in": "SCAN", "by_quantity": ["Debye temperature, longitudinal speed of sound, transverse speed of sound: SCAN, from the elastic constants"], "in_general": "The elastic constants, from strained cells in the ground state's own method, give the speeds and the Debye temperature. Cahill's model gives the conductivity of a glass, and Slack's formula a rough one for the crystal, with no scattering calculated and the anharmonicity guessed from Poisson's ratio. In our test on 51 measured crystals, with r²SCAN's elastic constants, Slack's was typically off by a factor of 2.6, either way. The ground state's own program gives the stresses. Our own scripts fit the elastic constants to them, and apply the published formulas.", "caveats": ["Our PAW files hold the 4f electrons of Nd in the core, as those of a trivalent ion, so its 4f moments and levels are left out unless a method treats that shell by name."]}, "structure": {"cell": {"a": 5.513, "b": 7.715, "c": 5.426}, "sites": [["Nd", "4c", 0.0448, 0.25, 0.489], ["Ga", "4a", 0, 0, 0], ["O", "4c", 0.4811, 0.25, 0.5826], ["O", "8d", 0.2107, 0.5442, 0.7113]], "relaxed_in": "SCAN", "starting_structure": "a measured one from the Crystallography Open Database"}, "values": {"longitudinal_sound_speed_of_a_polycrystal_in_km/s": 6.4, "shear_sound_speed_of_a_polycrystal_in_km/s": 3.45, "Debye_mean_of_the_sound_speeds_in_km/s": 3.84, "highest_sound_speed_in_any_direction_in_km/s": 6.72, "lowest_sound_speed_in_any_direction_in_km/s": 3.13, "acoustic_impedance_of_a_polycrystal_in_MRayl": 48.3, "Debye_temperature_from_the_elastic_constants_in_K": 506, "least_lattice_thermal_conductivity_at_300_K_by_Cahill's_model_in_W/(m_K)": 1.2, "lattice_thermal_conductivity_at_300_K_by_Slack's_formula_in_W/(m_K)": 7.1}, "notes_on_the_results": {"notes": ["Sound, from the elastic constants by VASP's SCAN: in a polycrystal 6.40 km/s lengthwise and 3.45 in shear, from a bulk modulus of 189 GPa, a shear modulus of 89.8 GPa and a density of 7.54 g/cm³. Its acoustic impedance is 48.3 MRayl.", "The three waves' speeds in km/s are 5.88, 3.93 and 3.25 along a; 6.24, 3.93 and 3.75 along b; 6.58, 3.75 and 3.25 along c. Over all directions they range from 3.13 to 6.72.", "Debye temperature: 506 K, from a mean speed of 3.84 km/s, which is over the single crystal's directions and weights the slowest waves most.", "Cahill's model gives 1.20 W/(m K) at 300 K for the conductivity that its lattice would have as a glass, which is roughly the least that it could have.", "Slack's formula gives 7.1 W/(m K) at 300 K, for 20 atoms in the primitive cell and a Grüneisen parameter of 1.74, which is only guessed from Poisson's ratio, 0.30. No scattering of phonons was calculated."]}, "run_times": {"this_calculation": ["The learned potential PET-OMat, finite-difference Hessian to precondition DFT's relaxation, 7 runs (20 atoms): 9 to 15 s each on 4 vCPUs (AMD EPYC), summing to 99 s.", "VASP, SCAN relaxation in a fixed cell for the elastic constants, 7 runs (20 atoms, 90 k-points): from 25 min to 1.7 h (both of those: 3 steps) on 16 vCPUs (AMD EPYC), summing to 7.8 h.", "Together these used 125 vCPU-hours."]}}